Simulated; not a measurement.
{"property": "energy of a planar fault", "host": "BeSe", "host_structure": "zinc-blende", "fault": "inclusion of four hexagonally stacked layers on (1 1 1)", "series": ["The inclusion of four hexagonally stacked layers on (1 1 1) in zinc-blende crystals", "Planar faults in zinc-blende BeSe"], "definition": "The energy is the excess over the perfect crystal, for each unit of the fault's area. The energy is the whole inclusion's, with both its faces.", "method": "r²SCAN, with plane waves and PAW, in a periodic cell of 38 atoms with no vacuum, and one fault in its 57 Å. The stacking defines the structure, so none was searched for. The atoms and the cell relaxed along the normal, keeping the threefold symmetry. The plane waves faded out smoothly about a cutoff of 450 eV, with Gaussian smearing of 0.01 eV, and energies are taken to zero width. It was relaxed on 7×7×1 k-points, and its energy is on 13×13×1. The DFT code's search for lower electronic states ran on each final structure, and included magnetic ones. HSE06, PBEsol and LDA repeated it as single points on r²SCAN's structures, at 300, 300 and 300 eV. The structures were scaled by 0.993 for PBEsol and 0.984 for LDA, which brings the pure host to that functional's own volume. HSE06 took the coarser mesh, and its energies add r²SCAN's change from that to the finer one. TASK gave band edges alone. There is no spin–orbit coupling, and no vibration or temperature. Neighbours are listed out to 2.73 Å, or to 1.22 times the nearest one's distance if that is more.", "known_errors": "Against measured intrinsic, I2 and single Shockley faults in 20 semiconductors, the median error was 10% (6 mJ/m²) in r²SCAN, 11% in HSE06, 18% in PBEsol and 29% in LDA. r²SCAN missed by a factor of 1.7 to 4.6 in ZnO, where it was low, and in GaN, InN, BeO, ZnS and ZnSe, where it was high. Other stackings' energies weren't checked. Cells half as long again moved 14 faults' energies by 1.2 mJ/m² (0.5%) on average, and at most by 9 (2.5%).", "fault_energy_mJ_per_m2": {"r2SCAN": 80.5, "HSE06": 76.8, "PBEsol": 57.7, "LDA": 61.7}, "agreement": "The methods agree on the sign. They span 22.8, or 33% of their mean size.", "band_edges": {"about": "These are one-electron levels of the repeated cell, with no exciton. Each shift is from the perfect crystal's edge, aligned by the atoms' potentials midway between faults, and a narrowing over the gap means that the bands overlap. r²SCAN looked for the edges at the crystal's valleys and along lines of the plane's zone, and the other functionals took its best k-points, which are in the cell's first two reciprocal vectors. A share is a level's within 7 Å of a fault's middle, where 26% of the atoms lie. A level that the fault binds weakly or repels depends on the faults' spacing, and on the field that their steps of potential leave between them. A shift away from the gap comes from the repetition, and a lone fault has none. Against 12 measured falls of an exciton's energy at stacking faults, HSE06's narrowing had a median error of 23% (0.03 eV). It was within 15% for six of seven faults in 4H-SiC and 78% too large for the (4,1) fault, and 31 to 52% too small in GaN, ZnO and GaAs. Other boundaries' levels weren't checked. Cells half as long again moved five narrowings by 0.02 eV (14%) on average, and more than doubled 3C-SiC's, which is polar.", "HSE06": {"perfect_gap_eV": 3.487, "narrowing_eV": 0.003, "last_filled_level": {"shift_eV": 0.041, "share_near_a_fault": 0.75, "k_in_the_plane": [0.0, 0.0]}, "first_empty_level": {"shift_eV": 0.038, "share_near_a_fault": 0.02, "k_in_the_plane": [0.5, 0.0]}}, "r2SCAN": {"perfect_gap_eV": 3.126, "narrowing_eV": 0.0, "last_filled_level": {"shift_eV": 0.037, "share_near_a_fault": 0.73, "k_in_the_plane": [0.0, 0.0]}, "first_empty_level": {"shift_eV": 0.037, "share_near_a_fault": 0.02, "k_in_the_plane": [0.5, 0.0]}}, "TASK": {"perfect_gap_eV": 3.982, "narrowing_eV": -0.003, "last_filled_level": {"shift_eV": 0.034, "share_near_a_fault": 0.72, "k_in_the_plane": [0.0, 0.0]}, "first_empty_level": {"shift_eV": 0.037, "share_near_a_fault": 0.02, "k_in_the_plane": [0.5, 0.0]}}, "agreement_on_the_narrowing": "Every method is within 0.01 of zero."}, "rise_in_an_electron's_potential_energy_across_the_fault_towards_the_cation_face_eV": {"r2SCAN": -0.022, "HSE06": -0.02, "PBEsol": -0.03, "LDA": -0.045}, "at_the_fault_r2SCAN": {"energy_for_each_cell_of_the_plane_meV": 58.0, "area_of_that_cell_ang2": 11.54, "on_the_coarser_mesh_mJ_per_m2": 80.7, "expansion_along_the_normal_ang": 0.072, "before_relaxing_mJ_per_m2": 84.8, "layers_by_cubic_or_hexagonal_stacking": "cccccccchhhhccccccc", "nearest_inequivalent_atoms": [{"element": "Se", "height_ang": -3.38, "stacking": "hexagonal", "neighbours_ang": "3 Be at 2.239, 1 Be at 2.247", "bader_charge_e": -1.64}, {"element": "Be", "height_ang": -2.62, "stacking": "hexagonal", "neighbours_ang": "3 Se at 2.239, 1 Se at 2.245", "bader_charge_e": 1.64}, {"element": "Se", "height_ang": -0.38, "stacking": "hexagonal", "neighbours_ang": "3 Be at 2.239, 1 Be at 2.245", "bader_charge_e": -1.64}, {"element": "Be", "height_ang": 0.38, "stacking": "hexagonal", "neighbours_ang": "3 Se at 2.239, 1 Se at 2.245", "bader_charge_e": 1.64}, {"element": "Se", "height_ang": 2.62, "stacking": "hexagonal", "neighbours_ang": "3 Be at 2.239, 1 Be at 2.245", "bader_charge_e": -1.64}, {"element": "Be", "height_ang": 3.38, "stacking": "hexagonal", "neighbours_ang": "3 Se at 2.239, 1 Se at 2.245", "bader_charge_e": 1.64}]}, "perfect_crystal_r2SCAN": {"space_group": "F-43m (216)", "unstrained_cell_to_which_the_indices_refer": {"a_ang": 5.163, "b_ang": 5.163, "c_ang": 5.163, "alpha": 90.0, "beta": 90.0, "gamma": 90.0}, "bulk_modulus_at_fixed_shape_and_sites_GPa": 80, "unstrained_gap_eV": 3.13, "atoms": [{"element": "Se", "neighbours_ang": "4 Be at 2.236", "bader_charge_e": -1.64}, {"element": "Be", "neighbours_ang": "4 Se at 2.236", "bader_charge_e": 1.64}]}, "structure_r2SCAN": {"space_group": "P3m1 (156)", "cell_ang": [[3.651, 0.0, 0.0], [1.825, 3.162, 0.0], [0.0, 0.0, 56.707]], "atoms_ang": ["Be 0.000 0.000 -0.035", "Se 0.000 0.000 2.201", "Be 3.651 2.108 2.946", "Se 3.651 2.108 5.181", "Be 1.825 1.054 5.926", "Se 1.825 1.054 8.162", "Be 0.000 0.000 8.907", "Se 0.000 0.000 11.143", "Be 3.651 2.108 11.888", "Se 3.651 2.108 14.123", "Be 1.825 1.054 14.868", "Se 1.825 1.054 17.104", "Be 0.000 0.000 17.849", "Se 0.000 0.000 20.084", "Be 3.651 2.108 20.829", "Se 3.651 2.108 23.064", "Be 1.825 1.054 23.816", "Se 1.825 1.054 26.062", "Be 3.651 2.108 26.817", "Se 3.651 2.108 29.062", "Be 1.825 1.054 29.817", "Se 1.825 1.054 32.062", "Be 3.651 2.108 32.816", "Se 3.651 2.108 35.062", "Be 1.825 1.054 35.810", "Se 1.825 1.054 38.044", "Be 0.000 0.000 38.789", "Se 0.000 0.000 41.025", "Be 3.651 2.108 41.770", "Se 3.651 2.108 44.005", "Be 1.825 1.054 44.750", "Se 1.825 1.054 46.986", "Be 0.000 0.000 47.731", "Se 0.000 0.000 49.966", "Be 3.651 2.108 50.711", "Se 3.651 2.108 52.947", "Be 1.825 1.054 53.692", "Se 1.825 1.054 55.927"]}, "run_times": ["r²SCAN relaxation of the perfect crystal, in the DFT code (2 atoms): 7 s on 8 vCPUs (AMD EPYC).", "r²SCAN relaxation of a fault, with single points of it and of the perfect crystal, in the DFT code (38 atoms): 155 s on 16 vCPUs (AMD EPYC).", "HSE06 single points on r²SCAN's structures, in the DFT code (38 atoms): 362 s on 16 vCPUs (AMD EPYC).", "PBEsol search for the perfect crystal's volume, in the DFT code (2 atoms): 4 s on 8 vCPUs (AMD EPYC).", "PBEsol single points on r²SCAN's structures, in the DFT code (38 atoms): 53 s on 16 vCPUs (AMD EPYC).", "LDA search for the perfect crystal's volume, in the DFT code (2 atoms): 4 s on 8 vCPUs (AMD EPYC).", "LDA single points on r²SCAN's structures, in the DFT code (38 atoms): 113 s on 16 vCPUs (Intel Xeon).", "TASK single points on r²SCAN's structures, in the DFT code (38 atoms): 136 s on 16 vCPUs (AMD EPYC)."]}